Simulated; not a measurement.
{"formula": "PuPt3", "space_group": "Pm-3m", "property": "relaxed structure and formation energy", "method": {"name": "r²SCAN", "program": "dft", "known_error": "On compounds of Pa to Cm in our tests, with or without rVV10, it missed over 50 measured formation enthalpies by 0.07 to 0.08 eV per atom and 147 volumes by 2.2% on average."}, "notes": ["A learned potential took the relaxation's first steps, and DFT finished it. No distortion of lower symmetry was looked for, except any that an order of spins or orbitals brings, so the crystal may be unstable against one.", "The values with spin–orbit coupling rest on a further run, with no atom moved and the spins started along c. All the others leave it out. With Pa to Cm we haven't tested the coupling's effect on the formation energy against measurement, and it can differ much between functionals and between programs.", "The hull is built from a list of measured and predicted phases of these elements, in the same method. Most of those were relaxed by a learned potential and then loosely by DFT, which in a few left the potential's cell as it was.", "In our tests the cohesive energies of 22 transition metals missed by 0.4 eV per atom on average, and a compound carries its elements' errors in proportion.", "In our tests the cohesive energies of Th to Cm missed by up to 1 eV per atom.", "The density takes Pu's mass number as 244.", "The states at the Fermi level are averaged over about 0.1 eV.", "The formation energy is relative to distorted δ-Pu (not its usual form, antiferromagnetic in r²SCAN, unlike the real metal) and fcc Pt.", "A partly filled 5f shell has several states in r²SCAN, and a calculation can end in one that is up to 0.1 eV per atom above the lowest, with another gap and another ranking of the magnetic orders. In our tests, r²SCAN's volumes for metals with moments on plutonium ran from 6% too small to 10% too large.", "The moments on plutonium are the spins alone, without the orbital moment, which opposes the spin and is usually as large or larger. The real moments on plutonium, and their order, may be quite different, and in many such metals they vanish. With five 5f electrons plutonium's real moment is about 1 μB at most, and with six it is zero, so a larger spin here doesn't mean a larger real moment.", "Plutonium has no stable isotope, so this crystal is radioactive.", "DFT can miss strong correlation in the 5f bands of plutonium, so the real states at the Fermi level may be quite different.", "r²SCAN can give a metal moments that are too large, or that the real one lacks, and can choose the wrong order."], "caution": "Some of these results are doubtful; see the notes after them.", "structure": {"cell": {"a": 4.139}, "sites": [["Pu", "1a", 0, 0, 0], ["Pt", "3c", 0, 0.5, 0.5]], "relaxed_in": "r²SCAN", "before_relaxation": {"source": "a measured one from the Crystallography Open Database", "space_group": "Pm-3m", "cell": {"a": 4.107}, "sites": [["Pu", "1a", 0, 0, 0], ["Pt", "3c", 0, 0.5, 0.5]]}}, "values": {"formation_energy_eV_per_atom": -0.874, "energy_above_hull_meV_per_atom": 0, "cohesive_energy_eV_per_atom": 5.94, "band_gap_eV": 0.0, "states_at_fermi_level_per_eV_per_atom": 1.11, "unenhanced_sommerfeld_coefficient_mJ_per_K2_per_mol_of_atoms": 2.61, "density_g_per_cm3": 19.43, "volume_Å3_per_atom": 17.72, "magnetic_order": "ferromagnetic", "kind_of_order_is_decided_in_this_method": true, "net_moment_μB_per_formula_unit": 4.35, "formation_energy_with_spin_orbit_eV_per_atom": -0.84, "band_gap_with_spin_orbit_eV": 0.0, "states_at_fermi_level_with_spin_orbit_per_eV_per_atom": 0.95, "dimensions_of_bonding": 3, "is_polar": false, "nearest_neighbours_Å": {"Pu–Pt": 2.93}, "neighbours": {"Pu": "12 Pt at 2.93 Å [cuboctahedron]", "Pt": "4 Pu at 2.93 Å and 8 Pt at 2.93 Å [cuboctahedron]"}, "lowest_mixture_of_other_formulas": [{"formula": "PuPt4", "space_group": "C2/m", "share_of_atoms": 0.625, "formation_energy_eV_per_atom": -0.763, "structure_is_by_analogy": true}, {"formula": "PuPt2", "space_group": "Fd-3m", "share_of_atoms": 0.375, "formation_energy_eV_per_atom": -1.016}], "energy_above_that_mixture_meV_per_atom": -16}, "measured": ["Measured at an unlisted temperature: a = 4.107 Å (Land et al., Journal of Nuclear Materials 75, 262, 1978; COD 1538579). The relaxed volume is 2.4% larger.", "The measured magnetic order is antiferromagnetic, down to 2 K, by magnetic susceptibility and resistivity (Harvey et al., Physical Review B, 1973).", "The measured Néel temperature is 40 K, by magnetic susceptibility and resistivity (Harvey et al., Physical Review B, 1973).", "A real order can be non-collinear, or repeat over a longer distance than any of the few arrangements that are calculated.", "Measured: band gap 0 eV (AuCu3 type, metallic, no gap).", "Measured: formation enthalpy -219 kJ/mol (298 K, Knudsen effusion mass spectrometry).", "Measured: formation enthalpy -219 kJ/mol, or -0.568 eV/atom (298 K, Knudsen effusion mass spectrometry).", "Measured: volume 17.32 Å³/atom (diffraction).", "Measured: volume 17.29 Å³/atom (diffraction)."], "notes_on_the_results": {"notes": ["Learned potentials relaxed some other structures of this formula and put them higher, and DFT didn't calculate them, so one may still be lower. The nearest are in space groups P6_3/mmc, R-3m and I-42d, and are estimated to lie about 30, 40 and 175 meV per atom higher.", "The relaxed crystal is itself among the listed phases, one from the Materials Project, and the Materials Project or the COD lists a sample in its space group.", "Spin–orbit coupling's change in the states at the Fermi level is so large that it may come from a sharp peak in the density of states, and is then unreliable."]}, "run_times": {"relaxation_and_ground_state": ["r²SCAN single point, 8 runs (spin-polarised): from 3 s (4 atoms, 128 k-points) to 69 s (8 atoms, 588 k-points) on 4 vCPUs (AMD EPYC), summing to 2.4 min.", "r²SCAN single point (16 atoms, 256 k-points, spin-polarised, light settings): 18 s on 16 vCPUs (AMD EPYC).", "r²SCAN relaxation (4 atoms, 9×9×9 k-mesh, spin-polarised, 5 steps): 40 s on 4 vCPUs (AMD EPYC).", "r²SCAN relaxation, 2 runs (spin-polarised, 5 steps): 44 s (8 atoms, 588 k-points) and 50 s (4 atoms, 3,456 k-points) on 16 vCPUs (AMD EPYC).", "r²SCAN single point with band energies (4 atoms, 3,456 k-points, bands at 118 k-points, spin-polarised): 44 s on 4 vCPUs (AMD EPYC).", "r²SCAN single point with density of states (4 atoms, 2,048 k-points, spin-polarised): 19 s on 4 vCPUs (AMD EPYC).", "r²SCAN+SOC single point with density of states (4 atoms, 2,048 k-points): 74 s on 16 vCPUs (AMD EPYC).", "Together these used 66 vCPU-minutes."]}}